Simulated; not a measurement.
{"formula": "HfAu", "space_group": "P4/nmm", "property": "relaxed structure and ground state", "method": {"name": "r²SCAN+D3", "program": "dft", "in_general": "The crystal is relaxed with density functional theory in a plane-wave PAW code, using r²SCAN+D3, with spin. That is r²SCAN, a meta-GGA functional, with the D3(BJ) correction for dispersion forces. DFT starts from a learned potential's guess (PET-MAD or PET-OMat) where that lies near the starting structure, and from the starting structure too where the guess goes far. A few collinear magnetic orders are tried wherever a moment survives, and the relaxation keeps the starting symmetry unless such an order lowers it. All this is at 0 K, for perfectly ordered crystals, without zero-point energy, spin–orbit coupling or a Hubbard U. D3 adds an attraction between pairs of atoms, whose strength goes by their elements and their numbers of neighbours. It is used with Becke–Johnson damping and without its three-body term. D4 has one, but its pair terms differ too, since they depend on charges and have other fitted numbers. In the binding between layers, chains or molecules, that difference outweighed the triples in about half of 38 crystals that we compared. For some elements the pairs' strength can change abruptly with the number of neighbours, which put steps of up to 75 meV per atom in the energies of their measured crystals as we scaled the cells. Such steps turned up with Cr, Mn, Fe, Co, Ni, Ge, Mo, Tc, Ru, Pd, In, Sn, W, Re, Tl and Pb, though seldom with some of them."}, "structure": {"origin_choice": 2, "cell": {"a": 3.473, "c": 6.301}, "sites": [["Hf", "2c", 0.25, 0.25, 0.1481], ["Au", "2c", 0.25, 0.25, 0.6275]], "relaxed_in": "r²SCAN+D3", "starting_structure": "a calculated one from the Materials Project", "before_relaxation": {"space_group": "P4/nmm", "origin_choice": 2, "cell": {"a": 3.484, "c": 6.321}, "sites": [["Hf", "2c", 0.25, 0.25, 0.1484], ["Au", "2c", 0.25, 0.25, 0.6286]]}}, "values": {"volume_Å3_per_atom": 19.0, "density_g_per_cm3": 16.41, "formation_energy_eV_per_atom": -0.589, "band_gap_eV": 0.0, "magnetic_order": "none"}, "notes_on_the_results": {"notes": ["Relaxed HfAu: space group P4/nmm, 4 atoms in the primitive cell, 19.00 Å³ per atom, 16.41 g/cm³", "Neighbours: Hf has 6 Au (4 at 2.83, 1 at 3.02 and 1 at 3.28 Å) and 8 Hf (4 at 3.08 and 4 at 3.47 Å). Au has 6 Hf (4 at 2.83, 1 at 3.02 and 1 at 3.28 Å) and 4 Au at 2.94 Å.", "Formation energy: −0.589 eV per atom, from hcp Hf (space group P6_3/mmc) and fcc Au (space group Fm-3m).", "Magnetism: no moments. No lower state came from starting with parallel spins.", "Band gap (r²SCAN+D3): none, so it is a metal. The density of states at the Fermi level, averaged over about 0.1 eV, is 0.46 per eV per atom."]}, "run_times": {"this_calculation": ["r²SCAN+D3 single point, 4 runs (4 atoms): from 7 s (128 k-points, spin-polarised) to 15 s (392 k-points, spin-polarised, light settings) on 4 vCPUs (AMD EPYC), summing to 44 s.", "r²SCAN+D3 relaxation (4 atoms, 486 k-points, 6 steps): 13 s on 4 vCPUs (AMD EPYC).", "r²SCAN+D3 relaxation (4 atoms, 2,744 k-points, 5 steps): 13 s on 16 vCPUs (AMD EPYC).", "r²SCAN+D3 single point with band energies (4 atoms, 576 k-points, bands at 270 k-points): 13 s on 4 vCPUs (AMD EPYC).", "s-dftd3, D3 dispersion energies at several volumes (4 atoms): 1 s on 4 vCPUs (Intel Xeon).", "Together these used 8.2 vCPU-minutes."]}}